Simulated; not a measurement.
{"formula": "ZnSnSb2", "space_group": "P-4m2", "property": "Bader charges", "method": {"name": "r²SCAN+rVV10, with Bader's analysis of the density", "program": "our DFT code", "known_error": "In our tests on over 100 crystals, our DFT code's and VASP's mean charges of an element differed by 0.01 e in the median, and by about 0.3 e at most, in perchlorates, where our DFT code's match a calculation with all the electrons."}, "notes": ["A Bader charge is not an oxidation state: in a salt it's usually smaller, and in an alloy it also counts how the atoms share the space.", "Our own script averages the atoms' charges, and gives any maximum of the density on a bond between two like atoms of a non-metal or metalloid to those atoms.", "Electrons between the atoms, as in an electride, count as an atom's unless the density has a maximum there.", "The values leave out spin–orbit coupling."], "caution": "The crystal's structure or ground state is in some doubt; see the notes after the results.", "values": {"mean_charges_e": {"Zn": 0.32, "Sn": 0.37, "Sb": -0.34}, "mean_basin_volumes_Å3": {"Zn": 18.9, "Sn": 30.3, "Sb": 37.5}}, "structure": {"cell": {"a": 4.46, "c": 6.243}, "sites": [["Zn", "1a", 0, 0, 0], ["Sn", "1c", 0.5, 0.5, 0.5], ["Sb", "2g", 0, 0.5, 0.2222]], "relaxed_in": "r²SCAN+rVV10", "starting_structure": "a calculated one from the Materials Project"}, "ground_state": {"method": "r²SCAN+rVV10", "program": "our DFT code", "energy_above_hull_meV_per_atom": 0, "magnetic_order": "none"}, "notes_on_the_results": {"notes": ["The remaining notes are on the crystal's structure and ground state.", "The ground state's bands, in r²SCAN+rVV10, touch or overlap only slightly, and that functional can close a real gap."]}, "run_times": {"this_property": ["Our DFT code, r²SCAN+rVV10 single point with Bader charges (4 atoms, 1,694 k-points): 33 s on 4 vCPUs (AMD EPYC)."]}}